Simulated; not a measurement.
{"formula": "TiP2Se6", "space_group": "R3", "property": "one free layer's structure and bands, and the energy to peel it off the crystal", "method": {"name": "r²SCAN+rVV10, with HSE06 for the gap that is marked so", "program": "dft", "known_error": "In our tests its exfoliation energies lay within the wide scatter of measurements for three crystals and 35% under the one measurement for a fourth, the gaps of 11 monolayers were on average a fifth narrower than tunnelling spectra give on a substrate (which itself narrows them), and the ionisation energies of three dichalcogenides were within 0.15 eV of the usual values on a substrate, so that with the narrow gaps their affinities came out 0.4 to 0.6 eV too large, while wide-gap BN's ionisation energy was 1.5 eV too small. Those tests were all without HSE06."}, "notes": ["The layer's values leave out spin–orbit coupling.", "The shortest contact between the crystal's layers is Se–Se.", "The layer was relaxed with about 14 Å of vacuum between its images, keeping its symmetry, and wasn't tested for distortions or unstable vibrations. Its cell is converged to about 0.3% by its stress, with any steps made between relaxations in fixed cells.", "The space group and the ground state are the bulk crystal's, as are the sizes of the errors in the later notes, though their warnings about the method hold for the layer too.", "The remaining notes are on the crystal's structure and ground state.", "The gap in r²SCAN+rVV10 is typically 20 to 30% too narrow, by our tests."], "caution": "Some of these results are doubtful; see the notes after them.", "values": {"exfoliation_energy_meV_per_Å2": 15.7, "exfoliation_energy_meV_per_atom": 61, "layer_band_gap_eV": 1.48, "layer_gap_is_direct": null, "layer_least_direct_gap_eV": 1.58, "layer_least_direct_gap_at": "K", "layer_band_gap_hse06_eV": 2.13, "layer_ionisation_energy_eV": 6.24, "layer_electron_affinity_eV": 4.76, "layer_magnetic_order": "none", "layer_thickness_between_outermost_nuclei_Å": 3.39, "layer_strain_when_freed_percent": 0.3, "layer_spacing_in_the_crystal_Å": 6.63, "shortest_contact_between_layers_Å": 3.81}, "structure": {"free_layer": {"layer_group_in_its_standard_setting": "p312", "cell": {"a": 6.368, "b": 6.368, "gamma": 120.0}, "columns": ["element", "x", "y", "height_Å"], "atoms": [["Ti", 0.0, 0.0, 0.0], ["P", 0.3333, 0.6667, -1.091], ["P", 0.3333, 0.6667, 1.091], ["Se", 0.0261, 0.7125, -1.693], ["Se", 0.2875, 0.3137, -1.693], ["Se", 0.6863, 0.9738, -1.693], ["Se", 0.0261, 0.3137, 1.693], ["Se", 0.2875, 0.9738, 1.693], ["Se", 0.6863, 0.7125, 1.693]], "relaxed_in": "r²SCAN+rVV10"}, "bulk_crystal": {"cell": {"a": 6.348, "c": 19.896}, "sites": [["Ti", "3a", 0, 0, 0], ["P", "3a", 0, 0, 0.2775], ["P", "3a", 0, 0, 0.3873], ["Se", "9b", 0.0178, 0.3722, 0.7506], ["Se", "9b", 0.0202, 0.6453, 0.5817]], "relaxed_in": "r²SCAN+rVV10", "starting_structure": "a calculated one from the Alexandria database"}}, "ground_state": {"method": "r²SCAN+rVV10", "program": "dft", "energy_above_hull_meV_per_atom": 0, "magnetic_order": "none"}, "notes_on_the_results": {"notes": ["The layer's gap comes out indirect, with its valence top at K and its conduction bottom at M, but by under 0.1 eV, too little for the method to settle.", "In HSE06, by the DFT code, at the same positions and without spin–orbit coupling, the layer's gap is 2.13 eV, indirect by 0.11 eV. The crystal's gap in HSE06 is 1.94 eV."]}, "run_times": {"this_property": ["r²SCAN+rVV10 single point, 8 runs (9 atoms): from 11 s (16 k-points, cell with vacuum) to 22 s (4×4×4 k-mesh) on 4 vCPUs (AMD EPYC), summing to 2.0 min.", "r²SCAN+rVV10 relaxation in a fixed cell, 3 runs (9 atoms, 16 k-points, cell with vacuum): from 16 s to 24 s (both of those: 5 steps) on 4 vCPUs (AMD EPYC), summing to 60 s.", "r²SCAN+rVV10 single point with band energies, 2 runs (9 atoms, 16 k-points, cell with vacuum): 31 s (bands at 18 k-points) and 35 s (bands at 19 k-points) on 4 vCPUs (AMD EPYC).", "HSE06 single point with band energies (9 atoms, 48 k-points, bands at 4 k-points): 60 s on 32 vCPUs (AMD EPYC).", "HSE06 single point with band energies (9 atoms, 81 k-points, bands at 3 k-points): 52 s on 16 vCPUs (AMD EPYC).", "Together these used 62 vCPU-minutes."]}}